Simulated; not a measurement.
{"formula": "BiGaCr2S6", "space_group": "P2_1/m", "property": "electric field gradients and quadrupole couplings", "method": {"name": "r²SCAN", "program": "dft", "known_error": "In our tests on 74 crystals, none a known magnet or with a U, 83 quadrupole couplings lay typically 10% from the measured ones, but small ones can be far off, and in four salts with nearly degenerate d orbitals Fe's Mössbauer splittings were mostly 1.6 to 3 times too large."}, "notes": ["The gradients are for atoms at rest. Vzz is the tensor's principal value of largest size. A coupling is the size of eQVzz/h, for the isotope's tabulated quadrupole moment Q (Stone, IAEA, INDC(NDS)-0833, 2021, and for Bi arXiv:2503.19488). A site's number counts its element's sites in the structure's order. The gradients are calculated with harder PAW data than usual, which can change the gradients at elements other than Bi by about a tenth.", "Spin–orbit coupling is left out, which can move the gradients at and beside Bi. In our tests it moved some heavy elements' by next to nothing, and Bi's in Bi₂Se₃ by over half.", "The gradients are those of the magnetic state, whose order, uneven filling of the orbitals or slight distortion can give a site a gradient or an asymmetry that the structure's symmetry forbids. Where it makes a site's atoms differ, the largest is given. An NQR line leaves out the hyperfine field of that order, which would split it.", "The remaining notes are on the crystal's structure and ground state.", "With spin–orbit coupling a gap in r²SCAN is usually too narrow, so it needn't be nearer the real one than the gap without.", "r²SCAN can choose the wrong magnetic order, or give one to a crystal that really has none."], "caution": "Some of these results are doubtful; see the notes after them.", "structure": {"cell": {"a": 10.769, "b": 3.654, "c": 11.616, "beta": 115.67}, "sites": [["Bi", "2e", 0.0894, 0.25, 0.3681], ["Ga", "2e", 0.6587, 0.25, 0.9042], ["Cr", "2e", 0.244, 0.25, 0.764], ["Cr", "2e", 0.4569, 0.25, 0.3583], ["S", "2e", 0.0412, 0.25, 0.8035], ["S", "2e", 0.249, 0.25, 0.1498], ["S", "2e", 0.4499, 0.25, 0.7216], ["S", "2e", 0.6396, 0.25, 0.5684], ["S", "2e", 0.649, 0.25, 0.0928], ["S", "2e", 0.8549, 0.25, 0.3911]], "relaxed_in": "r²SCAN", "starting_structure": "a calculated one from the Open Quantum Materials Database"}, "values": {"sites": {"Bi": {"Vzz_1e21_V_per_m2": -28.6, "asymmetry": 0.92, "Vzz_axis": "at 51° to its shortest bond (to S)", "isotope": "209Bi", "quadrupole_coupling_size_MHz": 292, "highest_NQR_line_MHz": 45.2}, "Ga": {"Vzz_1e21_V_per_m2": -4.4, "asymmetry": 0.85, "isotope": "69Ga", "quadrupole_coupling_size_MHz": 18.2, "highest_NQR_line_MHz": 10.1}, "Cr1": {"Vzz_1e21_V_per_m2": 1.0, "asymmetry": 0.28, "isotope": "53Cr", "quadrupole_coupling_size_MHz": 3.62, "highest_NQR_line_MHz": 1.84}, "Cr2": {"Vzz_1e21_V_per_m2": 1.19, "asymmetry": 0.92, "isotope": "53Cr", "quadrupole_coupling_size_MHz": 4.31, "highest_NQR_line_MHz": 2.44}, "S1": {"Vzz_1e21_V_per_m2": -6.7, "asymmetry": 0.2, "isotope": "33S", "quadrupole_coupling_size_MHz": 11.2, "highest_NQR_line_MHz": 5.66}, "S2": {"Vzz_1e21_V_per_m2": -5.98, "asymmetry": 0.97, "isotope": "33S", "quadrupole_coupling_size_MHz": 10.0, "highest_NQR_line_MHz": 5.75}, "S3": {"Vzz_1e21_V_per_m2": 2.88, "asymmetry": 0.78, "isotope": "33S", "quadrupole_coupling_size_MHz": 4.83, "highest_NQR_line_MHz": 2.65}, "S4": {"Vzz_1e21_V_per_m2": 1.35, "asymmetry": 0.46, "isotope": "33S", "quadrupole_coupling_size_MHz": 2.27, "highest_NQR_line_MHz": 1.17}, "S5": {"Vzz_1e21_V_per_m2": -8.96, "asymmetry": 0.99, "isotope": "33S", "quadrupole_coupling_size_MHz": 15.0, "highest_NQR_line_MHz": 8.66}, "S6": {"Vzz_1e21_V_per_m2": 3.59, "asymmetry": 0.07, "isotope": "33S", "quadrupole_coupling_size_MHz": 6.03, "highest_NQR_line_MHz": 3.02}}}, "ground_state": {"method": "r²SCAN", "program": "dft", "energy_above_hull_meV_per_atom": 4, "magnetic_order": "antiferromagnetic"}, "notes_on_the_results": {"notes": ["By Löwdin's projections, Bi's p orbital along the axis of Vzz holds 0.79 electrons, and the two across it 0.70 each on average. These counts move charge from anions to cations, so they compare only between sites with like neighbours, and to about 0.03 electron. In our tests an imbalance of under 0.2 electron followed the gradient poorly.", "Where the asymmetry is near 1, Vzz's sign and axis say little.", "The remaining notes are on the crystal's structure and ground state.", "The ground state's band edges weren't searched for again with spin–orbit coupling, so its gap with that may be too wide.", "Without a U, the gap in r²SCAN of a compound with moments on an open d shell can be several times too narrow."]}, "run_times": {"this_property": ["r²SCAN single point with electric field gradients (40 atoms, 60 k-points, spin-polarised, 800 eV cutoff): 9.4 min on 16 vCPUs (AMD EPYC).", "r²SCAN single point (40 atoms, 60 k-points, spin-polarised): 2.4 min on 16 vCPUs (AMD EPYC).", "Together these used 3.2 vCPU-hours."]}}